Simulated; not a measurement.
{"formula": "Ag3AsS4", "space_group": "P-43n", "property": "surface energy and band edges", "of": {"face": "(1 0 0)", "termination": "half a plane of Ag2As, with 2 S at 1.26 Å beneath it as cut"}, "method": {"name": "r²SCAN on a slab", "program": "dft"}, "notes": ["The cut leaves half of one plane on each side, and a face that ends in a whole plane can have very different values.", "The cut breaks 8.1 Ag–S (2.62 Å) and 4.1 As–S (2.19 Å) bonds per nm², for the two new faces together.", "The slab is bare and stoichiometric. A learned potential (PET-OMat) chose its cut and starting positions, from which r²SCAN relaxed it, with its middle held.", "The remaining notes are on the crystal's structure and ground state.", "r²SCAN puts Cu's and Ag's filled d levels too high, so such a compound's gap is typically 0.6 to 1.1 eV too narrow, and can close."], "caution": "Some of these results are doubtful; see the notes after them.", "structure": {"cell": {"a": 7.022}, "sites": [["Ag", "6c", 0.25, 0.5, 0], ["As", "2a", 0, 0, 0], ["S", "8e", 0.18, 0.18, 0.18]], "relaxed_in": "r²SCAN", "starting_structure": "a calculated one from the Open Quantum Materials Database", "slab": {"atoms": 64, "thickness_A": 14.0, "surface_cell": {"a": 7.02, "b": 14.04, "gamma": 90.0}}}, "values": {"surface_energy_J_per_m2": null, "ionisation_energy_eV": null, "electron_affinity_eV": null}, "ground_state": {"method": "r²SCAN", "program": "dft", "energy_above_hull_meV_per_atom": 34, "magnetic_order": "none"}, "notes_on_the_results": {"notes": ["More than 3.5 Å below the face, neighbouring atoms move 0.7 Å against each other as the slab relaxes, so it may no longer be a piece of this crystal. So its figures are unreliable, and none is given as a value.", "The remaining notes are on the crystal's structure and ground state.", "The crystal lies 34 meV per atom above another structure of this formula, a measured one (COD 1509825) in space group Pmn2_1."], "on_the_method": {"known_error": "None applies, since it gives no value."}}, "run_times": {"this_property": ["The learned potential PET-OMat, first guess at the structure, which DFT may not use (16 atoms): 8 s on 4 vCPUs (Intel Xeon).", "The learned potential PET-OMat, screening and relaxations of candidate slabs, 3 runs (at most 128 atoms): from 3.6 min (1 face) to 9.9 min (8 faces) on 16 vCPUs, summing to 19 min.", "r²SCAN single point, 19 runs: from 19 s (64 atoms, 6 k-points, cell with vacuum) to 12 min (192 atoms, 16 k-points, cell with vacuum) on 16 vCPUs, summing to 56 min.", "r²SCAN single point, 4 runs: from 19 s (16 atoms, 80 k-points) to 1.8 min (32 atoms, 42 k-points) on 4 vCPUs, summing to 4.0 min.", "r²SCAN relaxation in a fixed cell, 10 runs (cell with vacuum): from 60 s (64 atoms, 8 k-points, 5 steps) to 32 min (192 atoms, 9 k-points, 14 steps) on 16 vCPUs, summing to 68 min.", "r²SCAN single point with band energies (96 atoms, 8 k-points, bands at 17 k-points, cell with vacuum): 2.3 min on 16 vCPUs (AMD EPYC).", "r²SCAN single point with band energies (16 atoms, 54 k-points, bands at 1 k-point): 11 s on 4 vCPUs (AMD EPYC).", "r²SCAN single point with band energies (192 atoms, 16 k-points, bands at 12 k-points, cell with vacuum): 15 min on 32 vCPUs (Intel Xeon).", "HSE06 single point with band energies (16 atoms, 54 k-points, bands at 1 k-point): 27 s on 16 vCPUs (AMD EPYC).", "HSE06 single point (64 atoms, 6 k-points, cell with vacuum): 10 min on 16 vCPUs (Intel Xeon).", "Together these used 50 vCPU-hours.", "These runs were for 7 cuts of its faces together."]}}